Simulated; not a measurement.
{"formula": "BaAu6Ge3", "space_group": "R3", "property": "relaxed structure and formation energy", "method": {"name": "r²SCAN", "program": "dft", "known_error": "On alloys and other crystals with few anions or none in our tests, it missed measured formation enthalpies by 0.05 eV per atom and volumes by 1.5% on average. Its competing phases and elements may have used any of our builds. Put on one zero, their energies agreed within 0.13 meV per atom in nine of ten, but about one magnetic run in fifty ended in another state."}, "notes": ["A learned potential took the relaxation's first steps, and DFT finished it. No distortion of lower symmetry was looked for, except any that an order of spins or orbitals brings, so the crystal may be unstable against one.", "The values with spin–orbit coupling rest on a further run, with no atom moved. All the others leave it out.", "The hull is built from a list of measured and predicted phases of these elements, in the same method. Most of those were relaxed by a learned potential and then loosely by DFT, which in a few left the potential's cell as it was.", "In our tests the cohesive energies of 22 transition metals missed by 0.4 eV per atom on average, and a compound carries its elements' errors in proportion.", "The states at the Fermi level are averaged over about 0.1 eV.", "A label such as Au1 counts that element's sites, in the structure's order.", "The formation energy is relative to bcc Ba, fcc Au and diamond Ge.", "Our list of phases has no other structure of this formula, so none was compared."], "structure": {"cell": {"a": 6.762, "c": 16.789}, "sites": [["Ba", "3a", 0, 0, 0], ["Au", "9b", 0.0099, 0.2586, 0.1764], ["Au", "9b", 0.1659, 0.3853, 0.3565], ["Ge", "3a", 0, 0, 0.298], ["Ge", "3a", 0, 0, 0.5446], ["Ge", "3a", 0, 0, 0.8103]], "relaxed_in": "r²SCAN", "before_relaxation": {"source": "a calculated one from the Alexandria database", "space_group": "R3", "cell": {"a": 6.871, "c": 16.874}, "sites": [["Ba", "3a", 0, 0, 0], ["Au", "9b", 0.0104, 0.2604, 0.1762], ["Au", "9b", 0.1649, 0.3852, 0.3557], ["Ge", "3a", 0, 0, 0.2973], ["Ge", "3a", 0, 0, 0.5469], ["Ge", "3a", 0, 0, 0.8097]]}}, "values": {"formation_energy_eV_per_atom": -0.189, "energy_above_hull_meV_per_atom": 119, "cohesive_energy_eV_per_atom": 3.61, "band_gap_eV": 0.0, "states_at_fermi_level_per_eV_per_atom": 0.44, "unenhanced_sommerfeld_coefficient_mJ_per_K2_per_mol_of_atoms": 1.05, "density_g_per_cm3": 11.52, "volume_Å3_per_atom": 22.16, "magnetic_order": "none", "formation_energy_with_spin_orbit_eV_per_atom": -0.191, "band_gap_with_spin_orbit_eV": 0.0, "states_at_fermi_level_with_spin_orbit_per_eV_per_atom": 0.42, "dimensions_of_bonding": 3, "is_polar": true, "nearest_neighbours_Å": {"Au–Ge": 2.47, "Ba–Ge": 3.18}, "neighbours": {"Ba": "1 Ge at 3.18 Å and 12 Au at 3.24 to 3.71 Å", "Au1": "3 Ge (1 at 2.59 and 2 at 2.67 Å), 4 Au (2 at 2.97, 1 at 2.99 and 1 at 3.18 Å) and 2 Ba at 3.42 and 3.71 Å", "Au2": "3 Ge (1 at 2.47, 1 at 2.61 and 1 at 2.95 Å), 4 Au (2 at 2.87, 1 at 2.99 and 1 at 3.18 Å) and 2 Ba at 3.24 and 3.60 Å", "Ge1": "6 Au (3 at 2.47 and 3 at 2.67 Å)", "Ge2": "6 Au (3 at 2.59 and 3 at 2.95 Å)", "Ge3": "6 Au (3 at 2.61 and 3 at 2.67 Å) and 1 Ba at 3.18 Å"}, "lowest_mixture_of_other_formulas": [{"formula": "BaAu5Ge2", "space_group": "Pnma", "share_of_atoms": 0.8, "formation_energy_eV_per_atom": -0.386, "structure_is_from": "the Materials Project"}, {"formula": "Au", "share_of_atoms": 0.1}, {"formula": "Ge", "share_of_atoms": 0.1}], "energy_above_that_mixture_meV_per_atom": 119}, "notes_on_the_results": {"notes": ["No lower state came from starting with parallel spins."]}, "run_times": {"relaxation_and_ground_state": ["The learned potential PET-MAD, first guess at the structure, which DFT may not use (10 atoms): 14 s on 4 vCPUs (AMD EPYC).", "r²SCAN single point, 4 runs (10 atoms): from 12 s (50 k-points, spin-polarised) to 39 s (162 k-points, spin-polarised, light settings) on 4 vCPUs (Intel Xeon), summing to 1.8 min.", "r²SCAN single point (10 atoms, 432 k-points): 23 s on 16 vCPUs (Intel Xeon).", "r²SCAN relaxation (10 atoms, 6×6×6 k-mesh, 7 steps): 27 s on 16 vCPUs (Intel Xeon).", "r²SCAN single point with band energies (10 atoms, 6×6×6 k-mesh, bands at 172 k-points): 54 s on 16 vCPUs (Intel Xeon).", "r²SCAN single point with density of states (10 atoms, 98 k-points, 784-point k-mesh for the density of states): 24 s on 16 vCPUs (Intel Xeon).", "r²SCAN+SOC single point with density of states (10 atoms, 98 k-points, 784-point k-mesh for the density of states): 32 s on 16 vCPUs (AMD EPYC).", "Together these used 51 vCPU-minutes."]}}